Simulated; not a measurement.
{"what": "Decomposition of TaF5 in the gas", "formula": "TaF5", "about": "The first step by which one uncharged molecule falls into two, in the gas, which competes with atomic layer deposition. Routes of several steps, chains of radicals, reactions between molecules and those on surfaces weren't searched, and any of them can be far faster. The molecule is a precursor, a co-reactant or a possible by-product of a cycle that deposits a conductor, and may never have been made. Formulas show which atoms are joined, and no multiple bonds.", "method": {"program": "The DFT code, in Gaussian basis sets, with all electrons and scalar relativity (X2C), but for the values that are marked as in plane waves.", "search": "The learned potential OrbMol-v2 searched each species' shapes, conformers and spins. It also ranked the breaking of every bond outside a ring, and the usual eliminations, in which an atom or group moves through a ring of up to six to another that then leaves. It sought the saddles of up to six with low products. DFT followed the loss of each ligand from a metal, and what the potential found likeliest of the rest. Retro-ene steps, those that break two bonds of a ring, and most within one alkyl group weren't searched.", "structures": "The lowest few forms of each low spin, and the saddles, were relaxed in PBE0-D3(BJ), which also gave the harmonic vibrations. That used x2c-TZVPPall on C and H, and the energies' basis on other atoms.", "energies": "Single points on those structures, each with a search for lower electronic states, in x2c-TZVPPall (quadruple zeta from K on) with added diffuse functions, and with no counterpoise correction. Open shells are unrestricted, and so is a singlet where that lowers it. Each species has the spin that is lowest in ωB97M-V, which is the main method, and a saddle has the molecule's. ωB97M(2) is a double hybrid, which can fail badly for a partly filled d shell.", "CCSD(T)": "On restricted Hartree–Fock orbitals, in x2c-TZVPPall, plus MP2's change on going to x2c-QZVPPall with added diffuse functions. Hf to Hg instead have cc-pwCVTZ-PP and cc-pwCVQZ-PP, with core potentials. The valence is correlated, with any shells just under it. It isn't extrapolated to a complete basis.", "plane_waves": "Four functionals that are used on metals' surfaces are shown for comparison, and enter no rate. They are PAW single points on the same structures and spins, with 10 Å or more between periodic images, and cutoffs centred on 510 or 570 eV. RPBE has no dispersion, and optB88-vdW is close kin to rev-vdW-DF2, so their agreement shows little.", "thermal_terms": "An ideal gas of rigid rotors with unscaled harmonic vibrations, in one conformer. The entropy of modes under about 100 cm⁻¹ is damped by Grimme's formula. All the methods share these terms, and the spin–orbit shift.", "charges_and_bond_orders": "Intrinsic charges come from the DFT code's own form of intrinsic atomic orbitals, and bond orders are Wiberg–Mayer indices in similar orbitals.", "rates": "A channel with a saddle has transition-state theory's rate, with no tunnelling. One without is a rough ceiling, as no path was calculated: the equilibrium constant, times the rate at which its products would rejoin at every collision of hard spheres 5 Å across. That ceiling and kT/h cap every channel. A barrier to rejoining, a change of spin or the need to line up can make the real rate lower by powers of ten. Each is then slowed to 100 Pa of N2 by Lindemann and Hinshelwood's formula, with strong collisions and harmonic states. They're forward rates alone, and an error of 10 kJ/mol changes one 8-fold at 300 °C. The shared entropies' error can be tenfold too, and isn't in the spread."}, "check_against_measurements": "On 30 measured transition metals' bond enthalpies (nearly all to F, Cl or methyl, and none of them to Zr or Hf), ωB97M-V is off by a mean of 18 kJ/mol (4.8%), and passes the marks that were set beforehand. On 19 measured enthalpies of splitting dimers (halides of Li, Na, K, Al, Ga, In, Sn and Fe, and Al2Me6), ωB97M-V is off by a mean of 5 kJ/mol (3.1%), and passes the marks that were set beforehand. Its cases on iron's chlorides hadn't all given a value. Against 5 measured rates of silanes' and aluminium alkyls' eliminations at high pressure, the rates were off by a mean factor of 18.1 in ωB97M-V, 19.8 in PBE0-D3(BJ) and 86.0 in r²SCAN-D4. As free-energy barriers, in ωB97M-V, 8 differences between them of over 0.2 eV (0.68 on average) were 29% off, and 100% had the right sign. So ωB97M-V missed our pass mark (tenfold, with differences under 50% off and 85% right in sign). No transition metal's rate was checked, nor the slowing at low pressure.", "searched": {"starts_of_the_molecule": 20, "channels_ranked_by_the_learned_potential": 2, "saddles_sought": 0, "saddles_that_it_found": 0}, "channels": [{"reaction": "TaF5 → TaF4 + F", "how": "a ligand leaves the metal", "products_less_the_molecule": {"enthalpy_at_298_K_kJ_per_mol": {"ωB97M-V": 573.6, "PBE0-D3(BJ)": 565.1, "r²SCAN-D4": 585.2, "ωB97M(2)": 576.5, "CCSD(T)": 584.2}, "agreement": "They agree on its sign, and span 20 kJ/mol, or 4% of ωB97M-V's.", "the_same_in_plane_waves": {"rev-vdW-DF2": 603.1, "r²SCAN+rVV10": 587.8, "optB88-vdW": 598.2, "RPBE": 560.5}, "spin–orbit_shift_within_those_kJ_per_mol (self-consistent two-component PBE0's)": -3.0, "PBE0-D3(BJ)_entropy_at_298_K_and_1_bar_J_per_mol_K": 149}, "ceiling_on_the_forward_rate_at_300_°C": {"log10_per_s_in_100_Pa_of_N2": {"ωB97M-V": -34.5, "PBE0-D3(BJ)": -33.7, "r²SCAN-D4": -35.5, "ωB97M(2)": -34.7, "CCSD(T)": -35.4}, "in_ωB97M-V": {"at_high_pressure": {"log10_per_s": -34.5, "Arrhenius_energy_kJ_per_mol": 573, "log10_of_the_prefactor_per_s": 17.8}, "log10_of_the_share_of_10_Pa_of_this_reactant_that_this_step_alone_would_split_at_equilibrium": -20.2}}}], "oligomers": {"Ta2F10 → 2 TaF5": {"enthalpy_at_298_K_kJ_per_mol": {"ωB97M-V": 109.3, "PBE0-D3(BJ)": 86.3, "r²SCAN-D4": 100.7, "ωB97M(2)": 114.3, "CCSD(T)": 117.0}, "agreement": "They agree on its sign, and span 31 kJ/mol, or 28% of ωB97M-V's.", "the_same_in_plane_waves": {"rev-vdW-DF2": 79.8, "r²SCAN+rVV10": 109.6, "optB88-vdW": 89.2, "RPBE": 25.7}, "spin–orbit_shift_within_those_kJ_per_mol (self-consistent two-component PBE0's)": -1.1, "PBE0-D3(BJ)_entropy_at_298_K_and_1_bar_J_per_mol_K": 176}, "Ta3F15 → 3 TaF5": {"enthalpy_at_298_K_kJ_per_mol": {"ωB97M-V": 214.5, "PBE0-D3(BJ)": 181.3, "r²SCAN-D4": 198.0, "ωB97M(2)": 221.6, "CCSD(T)": 230.0}, "agreement": "They agree on its sign, and span 49 kJ/mol, or 23% of ωB97M-V's.", "the_same_in_plane_waves": {"rev-vdW-DF2": 163.5, "r²SCAN+rVV10": 213.3, "optB88-vdW": 182.5, "RPBE": 70.7}, "spin–orbit_shift_within_those_kJ_per_mol (self-consistent two-component PBE0's)": -1.8, "PBE0-D3(BJ)_entropy_at_298_K_and_1_bar_J_per_mol_K": 343}, "log10_of_the_share_of_formula_units_that_are_single_in_10_Pa": {"100 °C": {"ωB97M-V": -1.8, "PBE0-D3(BJ)": -0.2, "r²SCAN-D4": -1.0, "ωB97M(2)": -2.1, "CCSD(T)": -2.5}, "200 °C": {"ωB97M-V": 0.0, "PBE0-D3(BJ)": 0.0, "r²SCAN-D4": 0.0, "ωB97M(2)": -0.1, "CCSD(T)": -0.2}, "300 °C": {"ωB97M-V": 0.0, "PBE0-D3(BJ)": 0.0, "r²SCAN-D4": 0.0, "ωB97M(2)": 0.0, "CCSD(T)": 0.0}, "400 °C": {"ωB97M-V": 0.0, "PBE0-D3(BJ)": 0.0, "r²SCAN-D4": 0.0, "ωB97M(2)": 0.0, "CCSD(T)": 0.0}}}, "these_channels_together": {"conditions": "10 Pa of the vapour in 100 Pa of N2. In ωB97M-V at 300 °C the fastest is TaF5 → TaF4 + F, which has only a ceiling. Each channel is weighted by the share of the formula units that are in its reactant.", "fastest_of_them_at_300_°C": "the same in every method", "log10_of_the_ceiling_on_the_forward_rate_per_s": {"100 °C": {"ωB97M-V": -64.2, "PBE0-D3(BJ)": -61.4, "r²SCAN-D4": -65.1, "ωB97M(2)": -64.9, "CCSD(T)": -66.4}, "200 °C": {"ωB97M-V": -45.5, "PBE0-D3(BJ)": -44.6, "r²SCAN-D4": -46.8, "ωB97M(2)": -45.9, "CCSD(T)": -46.9}, "300 °C": {"ωB97M-V": -34.5, "PBE0-D3(BJ)": -33.7, "r²SCAN-D4": -35.5, "ωB97M(2)": -34.7, "CCSD(T)": -35.4}, "400 °C": {"ωB97M-V": -26.7, "PBE0-D3(BJ)": -26.1, "r²SCAN-D4": -27.6, "ωB97M(2)": -26.9, "CCSD(T)": -27.5}}, "spread_across_methods_in_powers_of_ten": {"100 °C": 5.0, "200 °C": 2.3, "300 °C": 1.8, "400 °C": 1.6}, "°C_at_which_the_ceiling_on_the_forward_rate_reaches_0.01_per_s": {"ωB97M-V": "over 800", "PBE0-D3(BJ)": "over 800", "r²SCAN-D4": "over 800", "ωB97M(2)": "over 800", "CCSD(T)": "over 800"}, "°C_at_which_TaF5 → TaF4 + F_alone_would_split_1%_of_10_Pa_of_its_reactant_at_equilibrium": {"ωB97M-V": "over 800", "PBE0-D3(BJ)": "over 800", "r²SCAN-D4": "over 800", "ωB97M(2)": "over 800", "CCSD(T)": "over 800"}}, "species": [{"species": "TaF5", "spin_in_ωB97M-V": "singlet", "in_PBE0-D3(BJ)": {"ligands": [{"ligand": "F", "count": 3, "distances_Å": {"Ta–F": [1.839]}, "summed_bond_order": 0.87, "intrinsic_charge_e": -0.44}, {"ligand": "F", "count": 2, "distances_Å": {"Ta–F": [1.873]}, "summed_bond_order": 0.8, "intrinsic_charge_e": -0.48}], "centre's_charge_e": {"intrinsic": 2.27, "Bader": 3.25}, "dipole_moment_D": 0.0, "highest_filled_level_eV": -12.26, "orbital_gap_eV": 9.85, "zero_point_energy_kJ_per_mol": 29.4, "entropy_at_298_K_J_per_mol_K": 350, "atoms_Å": "Ta 0.000 0.000 0.000; F 1.790 -0.276 0.321; F -0.533 1.271 -1.218; F 0.046 -1.286 -1.361; F -0.046 1.287 1.360; F -1.258 -0.996 0.899"}}, {"species": "Ta2F10", "spin_in_ωB97M-V": "singlet", "in_PBE0-D3(BJ)": {"ligands": [{"ligand": "F", "count": 4, "distances_Å": {"Ta–F": [1.831]}, "summed_bond_order": 0.91, "intrinsic_charge_e": -0.41}, {"ligand": "F", "count": 4, "distances_Å": {"Ta–F": [1.86]}, "summed_bond_order": 0.83, "intrinsic_charge_e": -0.46}, {"ligand": "F, bridging", "count": 2, "distances_Å": {"Ta–F": [2.09, 2.09]}, "summed_bond_order": 0.74, "intrinsic_charge_e": -0.51}], "distances_from_the_first_centre_to_the_others_Å": [3.418], "first_centre's_charge_e": {"intrinsic": 2.25, "Bader": 3.29}, "atoms_Å": "Ta 0.000 0.000 0.000; F 0.369 -0.472 -1.730; F 1.256 1.371 0.054; F -1.551 -1.022 0.108; F 1.019 -1.173 0.968; F -1.312 1.526 -0.564; Ta -2.078 2.463 1.140; F -3.333 1.091 1.087; F -2.447 2.935 2.871; F -0.527 3.484 1.033; F -3.097 3.636 0.172; F -0.766 0.937 1.704"}}, {"species": "Ta3F15", "spin_in_ωB97M-V": "singlet", "in_PBE0-D3(BJ)": {"ligands": [{"ligand": "F, bridging", "count": 3, "distances_Å": {"Ta–F": [2.074, 2.074]}, "summed_bond_order": 0.74, "intrinsic_charge_e": -0.51}, {"ligand": "F", "count": 6, "distances_Å": {"Ta–F": [1.832]}, "summed_bond_order": 0.91, "intrinsic_charge_e": -0.41}, {"ligand": "F", "count": 6, "distances_Å": {"Ta–F": [1.858]}, "summed_bond_order": 0.83, "intrinsic_charge_e": -0.45}], "distances_from_the_first_centre_to_the_others_Å": [4.072, 4.072], "first_centre's_charge_e": {"intrinsic": 2.25, "Bader": 3.3}, "atoms_Å": "Ta 0.000 0.000 0.000; F -1.764 0.762 0.781; F 1.489 -0.556 -0.911; F 0.634 1.693 0.429; F -1.137 -1.334 -0.619; F 0.376 -0.779 1.615; Ta -3.558 1.802 0.824; F -3.051 2.177 -1.152; F -5.094 2.777 0.612; F -3.783 1.336 2.581; F -2.430 3.247 1.130; F -4.210 0.220 0.100; Ta -1.926 2.121 -2.894; F -0.671 0.981 -1.700; F -2.794 0.493 -3.112; F -1.031 3.525 -2.069; F -3.188 3.146 -3.739; F -0.764 1.928 -4.296"}}, {"species": "TaF4", "spin_in_ωB97M-V": "doublet", "spins_relaxed_in_DFT": ["doublet"], "in_PBE0-D3(BJ)": {"ligands": [{"ligand": "F", "count": 4, "distances_Å": {"Ta–F": [1.857]}, "summed_bond_order": 0.85, "intrinsic_charge_e": -0.47}], "centre's_charge_e": {"intrinsic": 1.87, "Bader": 2.7}, "atoms_Å": "Ta 0.000 0.000 0.000; F 1.849 0.163 -0.019; F -1.334 -0.869 0.955; F -0.149 -1.006 -1.553; F -0.366 1.712 0.618"}}, {"species": "F", "spin_in_ωB97M-V": "doublet"}], "relaxed_again_in_plane_waves": {"method": "From the same search, relaxed in rev-vdW-DF2 with the spin held, and with vibrations by finite differences. Its entropy is harmonic, at 1 bar, with softer modes raised to 50 cm⁻¹.", "species": [{"species": "TaF5", "in_rev-vdW-DF2": {"spin": "singlet", "entropy_at_298_K_J_per_mol_K": 355, "wavenumbers_cm⁻¹_(imaginary_as_negative)": "101 103 199 199 232 272 274 628 640 688 688 711"}}, {"species": "Ta2F10", "in_rev-vdW-DF2": {"spin": "singlet", "entropy_at_298_K_J_per_mol_K": 546, "wavenumbers_cm⁻¹_(imaginary_as_negative)": "44 54 72 74 116 128 141 145 164 172 186 204 224 232 237 242 278 308 355 364 432 460 643 659 662 671 689 697 710 719", "unsettled_with_a_force_of_eV_per_Å": 0.144}}, {"species": "Ta3F15", "in_rev-vdW-DF2": {"spin": "singlet", "entropy_at_298_K_J_per_mol_K": 733, "wavenumbers_cm⁻¹_(imaginary_as_negative)": "-2 7 18 62 63 74 85 88 89 120 122 123 125 142 142 157 180 180 193 194 205 206 225 228 233 235 235 245 246 287 294 295 307 442 507 508 650 650 663 663 665 674 685 692 693 718 719 721", "unsettled_with_a_force_of_eV_per_Å": 0.107}}]}, "notes_on_the_results": {"doubts": ["The splitting of Ta2F10 or Ta3F15 isn't counted as decomposition. In ωB97M-V, 1.77% of the formula units in 10 Pa are single TaF5 at 100 °C, and 100% at 400 °C. The total lacks their reactions with each other, and the oligomers' own channels."]}, "run_times": ["search over shapes, conformers and spins, with the learned potential OrbMol-v2, 4 runs (5 to 18 atoms): 18 to 315 s each on 4 vCPUs (AMD EPYC, Intel Xeon).", "rev-vdW-DF2 relaxations and vibrations in plane waves, in the DFT code, 2 runs (6 to 12 atoms): 518 to 1,137 s each on 8 vCPUs (AMD EPYC).", "single points in four functionals in plane waves, in the DFT code, 6 runs (1 to 12 atoms): 52 to 156 s each on 8 vCPUs (AMD EPYC).", "rev-vdW-DF2 relaxations and vibrations in plane waves, in the DFT code (18 atoms): 1,788 s on 16 vCPUs (AMD EPYC).", "single points in four functionals in plane waves, in the DFT code, 2 runs (18 atoms): 71 to 80 s each on 16 vCPUs (AMD EPYC).", "PBE0-D3(BJ) relaxations and vibrations, in the DFT code, 3 runs (1 to 6 atoms): 5 to 790 s each on 4 vCPUs (AMD EPYC).", "single points in four functionals, with PBE0's charges and bond orders, in the DFT code, 3 runs (1 to 6 atoms): 7 to 66 s each on 4 vCPUs (AMD EPYC).", "survey of the ways to fall apart, with the learned potential OrbMol-v2 (6 atoms): 44 s on 4 vCPUs (AMD EPYC).", "PBE0 single points without and with spin–orbit coupling, in the DFT code, 3 runs (2 to 6 atoms): 4 to 20 s each on 4 vCPUs (AMD EPYC).", "CCSD(T) in a triple-zeta basis, and MP2 in a quadruple-zeta one, in the DFT code (6 atoms): 30 s on 16 vCPUs (AMD EPYC).", "PBE0-D3(BJ) relaxations and vibrations, in the DFT code (12 atoms): 1,198 s on 8 vCPUs (AMD EPYC).", "single points in four functionals, with PBE0's charges and bond orders, in the DFT code (12 atoms): 106 s on 8 vCPUs (AMD EPYC).", "PBE0 single points without and with spin–orbit coupling, in the DFT code (12 atoms): 17 s on 8 vCPUs (AMD EPYC).", "CCSD(T) in a triple-zeta basis, and MP2 in a quadruple-zeta one, in the DFT code, 2 runs (12 to 18 atoms): 38 to 143 s each on one H200.", "PBE0-D3(BJ) relaxations and vibrations, in the DFT code (18 atoms): 1,022 s on 16 vCPUs (AMD EPYC).", "single points in four functionals, with PBE0's charges and bond orders, in the DFT code (18 atoms): 155 s on 16 vCPUs (AMD EPYC).", "PBE0 single points without and with spin–orbit coupling, in the DFT code (18 atoms): 13 s on 16 vCPUs (AMD EPYC).", "CCSD(T) in a triple-zeta basis, and MP2 in a quadruple-zeta one, in the DFT code (5 atoms): 180 s on 8 vCPUs (AMD EPYC).", "CCSD(T) in a triple-zeta basis, and MP2 in a quadruple-zeta one, in the DFT code (1 atoms): 4 s on 4 vCPUs (AMD EPYC)."]}